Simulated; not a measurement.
{"formula": "AgZn3(CO3)4", "space_group": "C2", "property": "orbital make-up of the electronic states", "method": {"name": "r²SCAN, with Löwdin's projections of the states", "program": "our DFT code", "known_error": "In our tests on 61 crystals, our DFT code and VASP agreed within 0.05 eV on a centre and 1 point on a share nine times in ten, but another choice of orbitals often changes a share by 10 to 60% of itself, and typically moves a centre by 0.1 eV, or by 0.3 for an early metal's d and 0.7 for a metal's p."}, "notes": ["Our DFT code projects the states on free atoms' orbitals, made orthogonal by Löwdin's method, and our own script averages over energy, so counts and shares are approximate.", "A shell's centre is the mean energy of the middle 80% of its filled states, over all its element's atoms, and its marks are the means around their 10% and 90% points. Its count includes its share of the bonds, so a formally empty shell has one too.", "What a shell has below the lowest energy that is counted, as in the 2s bands of N, O and F, is left out, so its count can be short.", "In our tests against measurement (in arXiv:1505.05245 and arXiv:2007.11150), r²SCAN put the d states of Zn and Cd 1.6 to 3.2 eV too high.", "Energies are from the valence-band top, and states are counted down to −12 eV, or −17 for Zn 3d. A shell may have gaps between its marks, so its centre is a mean and needn't be a level. Weight in a distant band can pull a mark far out, and the centre too.", "The shares of the highest filled and the lowest empty state are means over any states that are degenerate with them. Those within 0.3 eV can differ, since a flatter band nearby can outweigh that state.", "The rest of the states lies in shells that aren't named, such as most elements' outer s, or in no orbital, as between the atoms. Most metals' empty p shells aren't projected on, so their neighbours' counts and shares take in part of that weight.", "The remaining notes are on the crystal's structure and ground state.", "r²SCAN can choose the wrong magnetic order, or give one to a crystal that really has none."], "caution": "The crystal's structure or ground state is in some doubt; see the notes after the results.", "structure": {"cell": {"a": 7.544, "b": 9.538, "c": 6.074, "beta": 111.56}, "sites": [["Ag", "2a", 0, 0, 0], ["Zn", "2a", 0, 0.4287, 0], ["Zn", "4c", 0.2295, 0.737, 0.5351], ["C", "2b", 0, 0.0052, 0.5], ["C", "2b", 0, 0.4671, 0.5], ["C", "4c", 0.2295, 0.6998, 0.0417], ["O", "2b", 0, 0.6017, 0.5], ["O", "2b", 0, 0.8721, 0.5], ["O", "4c", 0.0673, 0.3997, 0.3649], ["O", "4c", 0.0803, 0.0729, 0.3785], ["O", "4c", 0.1774, 0.766, 0.1881], ["O", "4c", 0.2035, 0.265, 0.0952], ["O", "4c", 0.2189, 0.5636, 0.0276]], "relaxed_in": "r²SCAN", "starting_structure": "a calculated one from the Alexandria database"}, "values": {"filled_shells": {"Ag 4d": {"electrons_per_atom": 9.5, "centre_eV": -2.4, "lower_mark_eV": -4.3, "upper_mark_eV": -0.9}, "Zn 3d": {"electrons_per_atom": 10.0, "centre_eV": -4.33, "lower_mark_eV": -5.8, "upper_mark_eV": -2.6}, "C 2p": {"electrons_per_atom": 1.4, "centre_eV": -6.58, "lower_mark_eV": -7.7, "upper_mark_eV": -3.8}, "O 2p": {"electrons_per_atom": 4.9, "centre_eV": -3.82, "lower_mark_eV": -8.1, "upper_mark_eV": -0.9}}, "shares_within_0.3_eV_of_the_valence_band_top_percent": {"O 2p": 83, "Ag 4d": 9, "Zn 3d": 6, "the rest": 1}, "shares_within_0.3_eV_of_the_conduction_band_bottom_percent": {"O 2p": 57, "Ag 4d": 38, "Zn 3d": 2, "C 2p": 1, "the rest": 2}, "shares_of_the_highest_filled_state_percent": {"O 2p": 88, "Zn 3d": 9, "Ag 4d": 2, "the rest": 1}, "shares_of_the_lowest_empty_state_percent": {"O 2p": 55, "Ag 4d": 40, "Zn 3d": 2, "C 2p": 1, "the rest": 3}}, "ground_state": {"method": "r²SCAN", "program": "our DFT code", "energy_above_hull_meV_per_atom": 35, "magnetic_order": "antiferromagnetic", "kind_of_order_is_decided_in_this_method": false}, "notes_on_the_results": {"notes": ["The remaining notes are on the crystal's structure and ground state.", "The crystal's relaxation began in space group R32 with 20 atoms in the primitive cell, and didn't keep that symmetry.", "The magnetic order is undecided, since the states that were compared may fill their orbitals differently.", "Against the structure on which the magnetic orders were first compared, the lowest one's relaxation shifts atoms by up to 0.25 Å.", "Without a U, the gap in r²SCAN of a compound with moments on an open d shell can be several times too narrow."]}, "run_times": {"this_property": ["Our DFT code, r²SCAN single point with density of states (40 atoms, 75 k-points, 500-point k-mesh for the density of states, spin-polarised): 6.1 min on 16 vCPUs (AMD EPYC)."]}}